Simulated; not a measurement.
{"material": "amorphous SiO₂/largely crystalline HfO₂ with an oxide layer of 75% Rb and 25% Ga", "family": "dipole layers between amorphous silica and largely crystalline hafnia", "design": {"dopant": "Ga", "codopant": "Rb", "share": 75}, "added_cations_1e14_per_cm2": {"Ga": 1.81, "Rb": 5.44}, "method": "Learned potentials made this structure. NEP89 quenched the two films, and PET-MAD relaxed them, and then, with every mass set to 25 u, melted the middle of the stack at 5000 K, held it at 3200 K for 4.5 ps, cooled it to 1400 K in 9 ps and then to 100 K, and relaxed it. r²SCAN at 500 eV (PAW, Γ point, dipole correction) then relaxed it for up to 12 steps, towards 0.12 eV/Å. Atoms tagged 0 stayed where the potentials put them, and those tagged 2 moved as one body. The undoped stacks' and crystalline oxides' values were calculated beforehand in the DFT code, with the same PAW files. A threshold shift is the vacuum step of a blank, which is the same stack with a layer of HfO₂, less this stack's.", "check_against_measurements": "This method missed its check: for six elements, differences between mean shifts were 0.32 V off, where 0.25 was allowed and predicting no change gives 0.44. That supports a large change's direction, and not its size. The other quantities are unchecked. No measured shift was compared for Ga. No measured shift was compared for Rb.", "limits": "There is no silicon channel, gate metal or fixed charge, and the layer was put at the interface by hand. The potentials have no explicit long-range electrostatics. PET-MAD's energies favour large dipoles more than r²SCAN's do, so it probably exaggerates differences between layers. The slab's free faces can set its gap. The melt's height is fixed by an assumed volume for each oxide, which the added thickness mostly repeats.", "note": "This is one small glass. Its step scatters from glass to glass by 0.6 to 1.2 V, depending on the layer, so only the mean of many is a prediction. A state's shares are as the DFT code divides it among the atoms, and another division would give other shares.", "zero_of_the_shifts": "The blank only adds HfO₂ to HfO₂, which should shift nothing, yet its vacuum step lies 0.26 ± 0.05 V from that of the stack with no layer, for an unknown cause. So the zero of these shifts is unsure by about that much, and those from the blank were mostly more negative than the measured ones.", "threshold_shift_of_all_cells_V": {"mean": -1.394, "standard_error": 0.114, "cells": 125, "mean_from_the_stack_with_no_layer": -1.127}, "r2SCAN": {"vacuum_step_hafnia_less_silica_eV": -0.259, "slab_gap_eV": 3.489, "highest_filled_state_shares": {"O": 0.95, "Si": 0.0, "Hf": 0.04, "Rb": 0.01, "Ga": 0.0}, "lowest_empty_state_shares": {"O": 0.53, "Si": 0.06, "Hf": 0.03, "Rb": 0.35, "Ga": 0.04}, "threshold_shift_V": -1.665, "largest_force_left_eV_per_angstrom": 0.113, "dopants": {"Ga": {"effective_coordination_number": 3.89, "oxygen_bond_angstrom": 1.848, "share_of_its_oxygens_on_Si": 0.12, "share_of_its_oxygens_on_Hf": 0.88}, "Rb": {"effective_coordination_number": 4.98, "oxygen_bond_angstrom": 2.928, "share_of_its_oxygens_on_Si": 0.48, "share_of_its_oxygens_on_Hf": 0.56}}, "Si_O_Si_bridges": 47, "oxygens_on_one_Si": 3, "O_O_bonds": 0}, "structure_from_the_learned_potentials": {"cell_angstrom": [10.5, 10.5, 29.0], "elements": "O O O O O Si O Si O O O O Si O Si O Si O Si O O O O Si O Si Si Si O Si O O O Si O Si Si O Si Si O O Si O O Si O Si O O O O O O O Si Si O O O O Si O O O O O O Si O O Si O O O O Hf O Hf Hf Hf Hf O O O O O O O Hf O O O O O O Hf O Hf Hf O O O O O O Hf O O O O Hf O Hf O O O Hf O Hf O O O O Hf O O O O O Hf Hf Hf O O Hf Hf O O Hf O Hf Hf Hf Rb O O Rb Rb O O Ga Rb O O Rb Ga Rb", "tags": "11101000101010011001111111101001000111111101001000110011101000000100001011211122222121222121112122121111212211212121222222112212221211111211211211111111111111", "positions_angstrom": [[4.247, 1.686, 10.362], [2.468, 7.617, 9.703], [5.985, 5.49, 11.422], [7.817, 4.798, 7.909], [1.208, 5.644, 11.075], [1.522, 1.25, 6.158], [5.402, 3.393, 7.652], [4.64, 0.647, 6.289], [9.908, 1.529, 11.658], [2.52, 8.545, 5.338], [4.143, 4.636, 9.689], [1.077, 5.396, 6.639], [4.508, 0.367, 9.393], [9.558, 6.74, 7.87], [8.636, 4.002, 6.753], [9.475, 0.948, 9.161], [2.17, 6.919, 11.12], [3.071, 0.876, 6.044], [10.462, 2.067, 8.512], [5.55, 0.75, 16.672], [1.715, 8.015, 12.237], [7.554, 6.696, 9.688], [4.055, 1.366, 13.009], [10.007, 5.542, 11.374], [10.294, 4.012, 12.134], [0.113, 8.51, 12.144], [5.313, 0.587, 13.729], [1.106, 8.886, 6.056], [8.363, 5.596, 12.068], [4.436, 5.568, 5.657], [0.708, 10.421, 5.595], [0.622, 2.86, 9.758], [4.964, 9.688, 5.656], [10.241, 6.297, 6.451], [1.336, 2.779, 5.553], [6.661, 9.56, 11.301], [4.461, 5.078, 11.196], [8.062, 10.215, 10.862], [3.578, 2.248, 11.761], [9.552, 0.272, 10.65], [3.599, 6.337, 11.688], [9.511, 5.01, 9.882], [2.011, 4.146, 6.185], [0.144, 9.636, 10.904], [1.316, 8.785, 7.682], [4.153, 4.334, 8.137], [1.962, 2.338, 11.889], [5.995, 3.208, 6.128], [0.04, 7.7, 5.673], [4.352, 5.691, 7.278], [9.91, 7.231, 11.423], [8.869, 1.33, 16.203], [7.597, 3.036, 6.022], [9.241, 5.176, 5.783], [3.058, 10.157, 9.319], [0.472, 2.76, 11.365], [7.269, 6.504, 11.283], [9.753, 3.099, 7.494], [6.788, 7.998, 11.746], [5.626, 4.54, 5.263], [3.855, 8.33, 7.577], [4.02, 8.399, 5.947], [4.667, 7.1, 5.211], [5.421, 1.825, 5.524], [1.115, 1.322, 7.703], [5.588, 9.879, 10.11], [2.792, 3.655, 7.538], [5.012, 0.698, 7.874], [2.661, 8.774, 8.599], [3.067, 4.83, 5.143], [4.19, 3.737, 12.069], [8.626, 5.834, 8.839], [3.931, 2.67, 18.194], [7.696, 7.82, 18.36], [2.189, 2.066, 23.856], [0.734, 5.304, 17.942], [3.905, 9.325, 19.937], [5.702, 0.28, 20.268], [7.439, 8.464, 23.429], [2.188, 5.877, 22.333], [0.439, 8.465, 23.431], [0.439, 3.213, 23.431], [7.439, 6.99, 22.041], [9.195, 8.403, 20.336], [0.438, 9.715, 21.846], [3.976, 0.021, 18.41], [0.44, 1.742, 22.041], [5.69, 7.318, 23.855], [0.439, 4.465, 21.848], [4.0, 9.731, 16.507], [9.187, 9.758, 23.802], [6.284, 1.726, 14.385], [2.257, 8.243, 19.757], [0.36, 0.139, 18.17], [9.188, 2.066, 23.854], [9.094, 3.101, 19.562], [3.94, 8.463, 23.432], [7.438, 1.741, 22.04], [5.624, 1.489, 18.61], [5.688, 5.877, 22.333], [5.34, 8.102, 16.812], [5.699, 3.086, 19.934], [5.709, 5.616, 20.146], [4.601, 9.914, 14.565], [2.188, 7.317, 23.857], [2.696, 8.159, 16.885], [5.688, 0.628, 22.33], [9.189, 7.316, 23.856], [7.157, 5.325, 17.921], [0.187, 7.832, 18.325], [3.937, 4.463, 21.85], [0.413, 9.421, 19.752], [7.438, 9.714, 21.845], [2.04, 6.816, 18.277], [3.937, 9.713, 21.848], [0.49, 2.638, 17.982], [2.186, 9.758, 23.805], [2.188, 0.628, 22.331], [0.439, 6.991, 22.042], [9.189, 0.629, 22.33], [5.688, 2.068, 23.856], [5.688, 4.509, 23.807], [7.162, 2.651, 17.756], [9.18, 5.547, 20.09], [7.438, 3.213, 23.431], [3.939, 1.741, 22.042], [2.177, 5.594, 20.136], [3.938, 6.99, 22.045], [7.436, 4.464, 21.848], [2.186, 4.508, 23.808], [7.343, 4.217, 19.568], [9.189, 5.878, 22.332], [7.442, 9.37, 19.787], [2.172, 3.06, 19.861], [9.254, 0.388, 20.182], [2.13, 1.455, 18.35], [3.897, 4.248, 19.663], [9.188, 4.507, 23.804], [2.135, 0.306, 20.168], [9.224, 1.445, 18.332], [5.689, 9.759, 23.804], [0.489, 4.136, 19.556], [5.823, 6.805, 18.252], [3.939, 3.213, 23.432], [3.748, 7.242, 14.322], [2.598, 0.786, 16.468], [10.018, 9.031, 13.489], [8.344, 8.889, 15.828], [3.934, 3.164, 15.566], [7.497, 0.185, 18.338], [3.93, 5.718, 18.138], [7.089, 1.549, 16.089], [9.294, 4.35, 16.102], [6.207, 10.39, 12.58], [5.573, 8.267, 19.705], [7.328, 2.934, 10.895], [9.208, 7.04, 19.061], [0.615, 0.721, 14.601]]}, "structure_after_r2SCAN": {"cell_angstrom": [10.5, 10.5, 29.0], "elements": "O O O O O Si O Si O O O O Si O Si O Si O Si O O O O Si O Si Si Si O Si O O O Si O Si Si O Si Si O O Si O O Si O Si O O O O O O O Si Si O O O O Si O O O O O O Si O O Si O O O O Hf O Hf Hf Hf Hf O O O O O O O Hf O O O O O O Hf O Hf Hf O O O O O O Hf O O O O Hf O Hf O O O Hf O Hf O O O O Hf O O O O O Hf Hf Hf O O Hf Hf O O Hf O Hf Hf Hf Rb O O Rb Rb O O Ga Rb O O Rb Ga Rb", "tags": "11101000101010011001111111101001000111111101001000110011101000000100001011211122222121222121112122121111212211212121222222112212221211111211211211111111111111", "positions_angstrom": [[4.186, 1.738, 10.317], [2.473, 7.617, 9.701], [6.015, 5.496, 11.415], [7.817, 4.798, 7.909], [1.242, 5.665, 11.131], [1.522, 1.25, 6.158], [5.402, 3.393, 7.652], [4.64, 0.647, 6.289], [9.92, 1.57, 11.673], [2.52, 8.545, 5.338], [4.127, 4.68, 9.68], [1.077, 5.396, 6.639], [4.5, 0.402, 9.399], [9.558, 6.74, 7.87], [8.636, 4.002, 6.753], [9.49, 0.943, 9.167], [2.2, 6.95, 11.142], [3.071, 0.876, 6.044], [10.462, 2.067, 8.512], [5.348, 0.986, 16.716], [1.748, 8.068, 12.234], [7.563, 6.716, 9.675], [4.057, 1.392, 12.959], [10.034, 5.593, 11.366], [10.28, 4.052, 12.126], [0.141, 8.549, 12.149], [5.246, 0.611, 13.78], [1.106, 8.886, 6.056], [8.39, 5.687, 12.079], [4.436, 5.568, 5.657], [0.708, 10.421, 5.595], [0.623, 2.877, 9.748], [4.964, 9.688, 5.656], [10.241, 6.297, 6.451], [1.336, 2.779, 5.553], [6.646, 9.611, 11.351], [4.485, 5.108, 11.184], [8.051, 10.286, 10.955], [3.57, 2.292, 11.734], [9.54, 0.313, 10.671], [3.636, 6.373, 11.697], [9.55, 5.06, 9.88], [2.011, 4.146, 6.185], [0.139, 9.683, 10.922], [1.316, 8.785, 7.682], [4.153, 4.334, 8.137], [1.961, 2.414, 11.891], [5.995, 3.208, 6.128], [0.04, 7.7, 5.673], [4.352, 5.691, 7.278], [9.962, 7.276, 11.394], [8.744, 1.497, 16.274], [7.597, 3.036, 6.022], [9.241, 5.176, 5.783], [3.065, 10.156, 9.312], [0.47, 2.804, 11.355], [7.272, 6.542, 11.265], [9.753, 3.099, 7.494], [6.78, 8.03, 11.72], [5.626, 4.54, 5.263], [3.855, 8.33, 7.577], [4.02, 8.399, 5.947], [4.667, 7.1, 5.211], [5.421, 1.825, 5.524], [1.115, 1.322, 7.703], [5.586, 9.956, 10.158], [2.792, 3.655, 7.538], [5.012, 0.698, 7.874], [2.661, 8.774, 8.599], [3.067, 4.83, 5.143], [4.208, 3.767, 12.055], [8.626, 5.834, 8.839], [3.765, 2.9, 18.258], [7.538, 8.042, 18.454], [2.03, 2.276, 23.937], [0.597, 5.503, 18.02], [3.753, 9.545, 20.025], [5.542, 0.497, 20.336], [7.28, 8.674, 23.51], [2.028, 6.087, 22.415], [0.279, 8.675, 23.513], [0.28, 3.423, 23.512], [7.28, 7.2, 22.122], [9.034, 8.624, 20.436], [0.279, 9.925, 21.928], [3.821, 0.229, 18.478], [0.28, 1.952, 22.122], [5.53, 7.528, 23.936], [0.28, 4.675, 21.93], [3.823, 9.91, 16.588], [9.027, 9.968, 23.883], [6.231, 1.745, 14.423], [2.121, 8.453, 19.803], [0.215, 0.341, 18.255], [9.028, 2.276, 23.936], [8.923, 3.316, 19.62], [3.78, 8.673, 23.513], [7.278, 1.951, 22.122], [5.449, 1.71, 18.676], [5.529, 6.087, 22.414], [5.182, 8.305, 16.904], [5.544, 3.29, 19.999], [5.551, 5.824, 20.227], [4.458, 10.014, 14.639], [2.029, 7.527, 23.938], [2.509, 8.349, 16.906], [5.528, 0.838, 22.412], [9.029, 7.526, 23.938], [7.004, 5.539, 18.02], [0.025, 8.034, 18.425], [3.777, 4.673, 21.931], [0.262, 9.62, 19.84], [7.279, 9.924, 21.926], [1.885, 7.025, 18.346], [3.777, 9.923, 21.929], [0.332, 2.847, 18.076], [2.027, 9.968, 23.886], [2.028, 0.838, 22.413], [0.28, 7.201, 22.123], [9.029, 0.839, 22.411], [5.529, 2.278, 23.937], [5.528, 4.719, 23.888], [6.999, 2.851, 17.794], [9.025, 5.76, 20.173], [7.279, 3.423, 23.513], [3.779, 1.951, 22.123], [2.008, 5.796, 20.21], [3.779, 7.2, 22.126], [7.277, 4.674, 21.929], [2.026, 4.718, 23.889], [7.184, 4.436, 19.679], [9.029, 6.088, 22.413], [7.28, 9.596, 19.868], [2.02, 3.26, 19.945], [9.083, 0.597, 20.242], [1.978, 1.661, 18.439], [3.735, 4.46, 19.745], [9.029, 4.717, 23.886], [1.987, 0.509, 20.246], [9.08, 1.645, 18.421], [5.53, 9.969, 23.885], [0.341, 4.348, 19.65], [5.662, 7.017, 18.356], [3.779, 3.423, 23.514], [3.685, 7.334, 14.439], [2.44, 0.988, 16.535], [10.034, 9.022, 13.506], [8.248, 9.011, 15.905], [3.787, 3.216, 15.59], [7.325, 0.393, 18.386], [3.775, 5.948, 18.231], [6.958, 1.667, 16.216], [9.134, 4.555, 16.316], [6.171, 10.344, 12.69], [5.411, 8.48, 19.79], [7.443, 2.973, 12.17], [9.04, 7.264, 19.168], [0.448, 0.741, 14.748]]}, "run_times": ["melt and quench of 2 cells with the learned potential PET-MAD, 64 runs (158 atoms): 2,617 to 5,335 s each on 4 vCPUs (AMD EPYC, Intel Xeon).", "r²SCAN relaxation, 125 runs (158 atoms): 124 to 1,173 s each on 16 vCPUs (AMD EPYC, Intel Xeon).", "HSE06 single point, 4 runs (158 atoms): 615 to 832 s each on 16 vCPUs (Intel Xeon)."]}